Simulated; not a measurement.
{"formula": "In3AlO6", "space_group": "R-3", "property": "relaxed structure and formation energy", "method": {"name": "r²SCAN", "program": "dft", "known_error": "On oxides and halides in our tests, it missed measured formation enthalpies by 0.07 eV per atom and volumes by 1% on average. Its competing phases and elements may have used any of our builds. Put on one zero, their energies agreed within 0.13 meV per atom in nine of ten, but about one magnetic run in fifty ended in another state."}, "notes": ["A learned potential took the relaxation's first steps, and DFT finished it. No distortion of lower symmetry was looked for, except any that an order of spins or orbitals brings, so the crystal may be unstable against one.", "The hull is built from a list of measured and predicted phases of these elements, in the same method. Most of those were relaxed by a learned potential and then loosely by DFT, which in a few left the potential's cell as it was.", "A label such as Al1 counts that element's sites, in the structure's order.", "The formation energy is relative to tetragonal In, fcc Al and O₂ molecules.", "Our list of phases has no other structure of this formula, so none was compared.", "The gap of an oxide of Zn, Cd, In or tetravalent Sn in r²SCAN is often half the real one."], "structure": {"cell": {"a": 8.851, "c": 10.459}, "sites": [["In", "18f", 0.0422, 0.267, 0.2066], ["Al", "3a", 0, 0, 0], ["Al", "3b", 0, 0, 0.5], ["O", "18f", 0.0246, 0.1979, 0.4031], ["O", "18f", 0.0265, 0.1829, 0.8877]], "relaxed_in": "r²SCAN", "before_relaxation": {"source": "a calculated one from the Alexandria database", "space_group": "R-3", "cell": {"a": 8.956, "c": 10.626}, "sites": [["In", "18f", 0.0417, 0.2662, 0.2073], ["Al", "3a", 0, 0, 0], ["Al", "3b", 0, 0, 0.5], ["O", "18f", 0.0258, 0.198, 0.4037], ["O", "18f", 0.0267, 0.1827, 0.8879]]}}, "values": {"formation_energy_eV_per_atom": -2.19, "energy_above_hull_meV_per_atom": 25, "cohesive_energy_eV_per_atom": 4.97, "band_gap_eV": 2.37, "gap_is_direct": false, "least_direct_gap_eV": 2.51, "density_g_per_cm3": 6.56, "volume_Å3_per_atom": 11.83, "magnetic_order": "none", "dimensions_of_bonding": 3, "is_polar": false, "nearest_neighbours_Å": {"Al–O": 1.92, "In–O": 2.13}, "neighbours": {"In": "6 O at 2.13 to 2.26 Å", "Al1": "6 O at 1.92 Å [AlO₆ octahedron, angles 86 to 94°]", "Al2": "6 O at 1.94 Å [AlO₆ octahedron, angles 85 to 95°]", "O1": "1 Al at 1.94 Å and 3 In (1 at 2.13, 1 at 2.21 and 1 at 2.26 Å)", "O2": "1 Al at 1.92 Å and 3 In (1 at 2.14, 1 at 2.17 and 1 at 2.20 Å)"}, "shortest_distances_of_other_pairs_Å": {"In–Al": 3.08, "In–In": 3.27}, "lowest_mixture_of_other_formulas": [{"formula": "In2O3", "space_group": "Ia-3", "share_of_atoms": 0.75, "formation_energy_eV_per_atom": -1.851, "structure_is_from": "the Materials Project"}, {"formula": "Al2O3", "space_group": "R-3c", "share_of_atoms": 0.25, "formation_energy_eV_per_atom": -3.308, "structure_is_from": "the Materials Project"}], "energy_above_that_mixture_meV_per_atom": 25}, "notes_on_the_results": {"notes": ["Through its 6 O, In shares edges with 4 In and 2 Al, and corners with 4 In (In–O–In 119 to 121°) and 2 Al. Through its 6 O, each Al shares edges with 6 In, and corners with 6 In.", "The relaxed crystal is itself among the listed phases, one from Alexandria.", "No moments survive from a start with parallel spins.", "The band gap is indirect, from the zone-boundary point k = (0.5, 0.5, 0) to Γ. The least direct gap lies at Γ. Here k is in the reciprocal axes of the conventional cell."]}, "run_times": {"relaxation_and_ground_state": ["The learned potential PET-MAD, first guess at the structure, which DFT may not use (20 atoms): 15 s on 4 vCPUs (AMD EPYC).", "r²SCAN single point (20 atoms, 54 k-points, spin-polarised): 17 s on 4 vCPUs (Intel Xeon).", "r²SCAN single point (20 atoms, 196 k-points): 6 s on 16 vCPUs (AMD EPYC).", "r²SCAN relaxation (20 atoms, 54 k-points, 4 steps): 8 s on 4 vCPUs (Intel Xeon 6975P-C).", "r²SCAN single point with band energies, 2 runs (20 atoms, 54 k-points): 17 s (bands at 25 k-points) and 38 s (bands at 63 k-points) on 4 vCPUs (Intel Xeon).", "Together these used 7.9 vCPU-minutes."]}}